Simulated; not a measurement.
{"formula": "BaSrMnO4", "space_group": "I4mm", "property": "infrared spectrum", "method": {"name": "r²SCAN+U (U = 1.7 eV on Mn), from the harmonic vibrations at Γ and the Born charges, with those charges from Berry phases, and with the electronic permittivity in HSE06", "program": "dft", "known_error": "In our tests of r²SCAN on 200 measured infrared and Raman lines of 41 crystals, half of the frequencies were within 1.6% and nine in ten within 7%, soft ones worst, but no intensity was compared with a measurement; none of those tests was on a magnet."}, "notes": ["In our tests HSE06's electronic permittivity was 5% below the measured one in MnO, and 7 to 25% below PBEsol+U's in four oxides.", "By symmetry, the optical modes are B1, seen in Raman spectra alone; and 5A1 + 6E, seen in both Raman and infrared spectra.", "Only a few kinds of bond are examined in naming a mode's motion, so it may also stretch others.", "The magnetic order has less symmetry than the atoms, and the modes are averaged over its domains, so any splitting that it causes is left out.", "The lines are at their harmonic, transverse frequencies. Stability away from Γ wasn't calculated. Intensities are areas, averaged over directions and for a mole of the formula as it's written. A relative one has the largest as 100, and is null where symmetry forbids the line. Brackets give the direction of the field that is absorbed. Only the main shares of the kinetic energy are given.", "The remaining notes are on the crystal's structure and ground state.", "In our tests on oxides, the gap in r²SCAN with a U missed measured ones by 0.5 eV on average, and was about as often too wide as too narrow.", "r²SCAN+U can choose the wrong magnetic order, or give one to a crystal that really has none."], "values": {"infrared_active_lines": 11, "strongest_line_cm-1": 230, "its_intensity_km_per_mol": 6564, "total_intensity_km_per_mol": 9866, "highest_polar_longitudinal_frequency_cm-1": 674, "lines": [{"frequency_cm-1": 117, "symmetry": "E (⊥ c)", "relative_intensity": 0, "raman_active": true, "kinetic_energy": "Sr 54%, Ba 44%"}, {"frequency_cm-1": 176, "symmetry": "E (⊥ c)", "relative_intensity": 3, "raman_active": true, "kinetic_energy": "Mn 40%, O 26%, Sr 19%"}, {"frequency_cm-1": 179, "symmetry": "A1 (∥ c)", "relative_intensity": 0, "raman_active": true, "kinetic_energy": "Sr 66%, Ba 31%"}, {"frequency_cm-1": 198, "symmetry": "A1 (∥ c)", "relative_intensity": 6, "raman_active": true, "kinetic_energy": "O 35%, Mn 30%, Ba 29%"}, {"frequency_cm-1": 230, "symmetry": "E (⊥ c)", "relative_intensity": 100, "raman_active": true, "kinetic_energy": "O 61%, Mn 38%", "motion": "stretches Mn–O"}, {"frequency_cm-1": 293, "symmetry": "E (⊥ c)", "relative_intensity": 3, "raman_active": true, "kinetic_energy": "O 98%"}, {"frequency_cm-1": 316, "symmetry": "E (⊥ c)", "relative_intensity": 6, "raman_active": true, "kinetic_energy": "O 97%"}, {"frequency_cm-1": 319, "symmetry": "B1", "relative_intensity": null, "raman_active": true, "kinetic_energy": "O 100%"}, {"frequency_cm-1": 386, "symmetry": "A1 (∥ c)", "relative_intensity": 19, "raman_active": true, "kinetic_energy": "O 62%, Mn 37%", "motion": "stretches Mn–O"}, {"frequency_cm-1": 427, "symmetry": "A1 (∥ c)", "relative_intensity": 0, "raman_active": true, "kinetic_energy": "O 84%, Mn 15%"}, {"frequency_cm-1": 464, "symmetry": "E (⊥ c)", "relative_intensity": 8, "raman_active": true, "kinetic_energy": "O 98%", "motion": "stretches Mn–O"}, {"frequency_cm-1": 520, "symmetry": "A1 (∥ c)", "relative_intensity": 4, "raman_active": true, "kinetic_energy": "O 98%", "motion": "stretches Mn–O"}]}, "structure": {"cell": {"a": 3.863, "c": 12.923}, "sites": [["Ba", "2a", 0, 0, 0], ["Sr", "2a", 0, 0, 0.2868], ["Mn", "2a", 0, 0, 0.6491], ["O", "2a", 0, 0, 0.4978], ["O", "2a", 0, 0, 0.7974], ["O", "4b", 0, 0.5, 0.1526]], "relaxed_in": "r²SCAN+U (U = 1.7 eV on Mn)", "starting_structure": "a calculated one from the Alexandria database"}, "ground_state": {"method": "r²SCAN+U", "program": "dft", "energy_above_hull_meV_per_atom": 42, "magnetic_order": "antiferromagnetic"}, "notes_on_the_results": {"notes": ["The Born charges, as means over directions and each element's atoms, are 2.76 for Ba, 2.50 for Sr, 5.78 for Mn and −2.76 for O. A line's dipole needn't follow from the mean Born charges, since their principal values run from 3.72 to 6.81 for Mn and from −6.16 to −1.16 for O."]}, "run_times": {"this_property": ["r²SCAN+U finite-difference Γ-point phonons with their ground state (14 atoms, 120 k-points, spin-polarised): 3.5 min on 16 vCPUs (Intel Xeon).", "r²SCAN+U single point with Berry-phase polarisation, 19 runs (14 atoms, 7×7×7 k-mesh, spin-polarised): 17 to 79 s each on 16 vCPUs, summing to 12 min.", "HSE06 single point (14 atoms, 48 k-points, spin-polarised): 53 s on 16 vCPUs (Intel Xeon).", "HSE06 DFPT permittivity and Born charges with their ground state (14 atoms, 48 k-points, further k-points of its own for the field's response, spin-polarised): 8.9 min on 32 vCPUs (Intel Xeon).", "Together these used 9.2 vCPU-hours."]}}